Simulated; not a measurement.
{"step": "CHCCHO* → CHCCH* + O*", "face": "Cu(111)", "about": "Part of a network of reactions for the thermal atomic layer deposition of Cu on itself. The slab was cut from the crystal at rev-vdW-DF2's lattice (a = 3.608 Å), and is 6.2 Å thick, with its lowest 50% of atoms held. In rev-vdW-DF2's tests of this slab with Cl, CO and an adatom, a finer k-mesh than the energies' moved an energy of adsorption by up to 0.02 eV (1.4%), a wider cell (where the site was the same) by 0.03 eV (2.2%), and more held layers by 0.04 eV (3.0%), where the percentages are of those energies' mean size.", "method": "Plane-wave PAW DFT in our DFT code. rev-vdW-DF2 made the structures and vibrations, from starts that learned potentials proposed, and r²SCAN+rVV10, optB88-vdW and RPBE are single points on those structures. optB88-vdW is close kin to rev-vdW-DF2, so their agreement shows little, and RPBE has no dispersion, so it binds large fragments too weakly. A star marks what is adsorbed. Each fragment is alone in its cell on a clean face, where a film that grows is crowded and rough. Energies are electronic, with no zero-point energy unless they say so. The slab is Cu64, with its lowest 32 atoms held, in a cell of 0.90 nm² by 22.5 Å, with a dipole correction. Its k-mesh is 2×2 shifted for structures and 4×4 shifted for energies, which are extrapolated from a Gaussian smearing of 0.2 eV. Each energy had a search for lower electronic states. rev-vdW-DF2's also tested for a magnet, and the other methods have spin only where it found one. Wavenumbers are with the slab held still, so by the reduced mass the stretch of a bond to one of its atoms is too low, by up to about half where that atom is much the lighter. Reactants and products are each at their lowest found, and apart, from runs that aren't among those timed here. Free molecules and solids were relaxed in rev-vdW-DF2 too, in cells and meshes of their own, and each method has one cutoff for them and the slab. Atoms count as bonded within 1.22 times the sum of their covalent radii plus 0.1 Å, and hollows of different stacking aren't told apart.", "search": "The learned potential PET-MAD began 18 scans and 40 guesses with the bonds half made, and refined the lowest, which it also tried at 24 other places. Another learned potential climbed from 32 copies of the lowest tops. DFT tried 3 of the lowest paths, and a lower one may exist. Moves between sites and conformers are taken to be faster than the step. One calculator jumped between all these structures, which is the likely cause of any warning on its trajectory's energy.", "known_errors": ["Against 15 barriers of small molecules on Ru, Rh, Ir and NiAl, derived from measurements (three are those of functionals that match molecular beams, one of them RPBE), the mean absolute error was 0.41 eV (46% of the mean size) in rev-vdW-DF2, 0.50 (55%) in r²SCAN+rVV10, 0.35 (39%) in optB88-vdW and 0.16 (18%) in RPBE. On average rev-vdW-DF2 put the 7 from the gas 0.56 eV (77%) too low, the 5 splittings on the surface 0.29 eV (31%) too low and the 3 recombinations 0.28 eV (22%) too high. In rev-vdW-DF2, 29 differences between them of over 0.2 eV (0.87 on average) were 58% off, and 86% had the right sign. So rev-vdW-DF2 missed our pass mark (0.2 eV and 25%, with differences under 50% off and 85% right in sign). RPBE met it. Trends between faces are barely tested. No measured case had a halogen, a precursor or a large ligand, or was on Mo or a silicide.", "A random 162 steps were searched again on PET-MAD alone, about three times as hard and from another seed. In rev-vdW-DF2 its top was over 0.1 eV lower (about 14% of a typical barrier) in 24, and that much higher in 11. Only 10 of the lower ones were converged saddles that lead to the products, and those were at most 0.5 eV lower.", "As a test of the program alone, VASP made r²SCAN+rVV10 single points on the same structures for 1099 steps of smaller fragments without spin. Its barriers differed from our DFT code's by a mean 0.004 eV (0.6% of their mean size), and by at most 0.03."], "outcome": "The top is a saddle that was converged on DFT's forces, with a negative curvature along its mode. DFT relaxations from its two sides gave the structures before and after it. Those could stop at 0.05 eV/Å, so either may be a shelf and no true minimum.", "top_above_the_reactants_eV": {"rev-vdW-DF2": 1.73, "r²SCAN+rVV10": 1.69, "optB88-vdW": 1.7, "RPBE": 1.95, "range": "0.26 eV, 15% of their mean size (0.04 eV without RPBE)"}, "top_above_the_free_molecule_eV": {"rev-vdW-DF2": -0.04, "r²SCAN+rVV10": -0.62, "optB88-vdW": 0.03, "RPBE": 1.25, "range": "1.87 eV, 386% of their mean size (0.65 eV without RPBE)", "signs": "differ, but only by RPBE's"}, "reaction_energy_eV": {"rev-vdW-DF2": 0.74, "r²SCAN+rVV10": 0.51, "optB88-vdW": 0.72, "RPBE": 0.95, "range": "0.44 eV, 60% of their mean size (0.23 eV without RPBE)", "signs": "agree"}, "rates": {"about": "By transition-state theory, at kT/h over the highest in free energy of the top and the two sides, with no tunnelling, diffusion or count of equivalent paths. Where two fragments meet, a constant is per site, and is to be multiplied by both coverages. The adsorbate's atoms vibrate harmonically on a rigid slab, with imaginary modes and those under 50 cm⁻¹ raised to that, which understates the entropy of what is loosely bound.", "°C": [200, 300, 400], "forward": {"rev-vdW-DF2_zero_point_change_to_the_top_eV": -0.11, "rev-vdW-DF2_prefactor_over_the_top_at_300_°C_per_s": "6.8e+12", "log10_rate_constant_per_s": {"rev-vdW-DF2": [-4.6, -1.4, 0.8], "r²SCAN+rVV10": [-4.1, -1.1, 1.1], "optB88-vdW": [-4.2, -1.2, 1.0], "RPBE": [-6.9, -3.4, -0.9], "range": [2.8, 2.3, 2.0], "range_without_RPBE": [0.5, 0.3, 0.3]}}, "backward": {"rev-vdW-DF2_zero_point_change_to_the_top_eV": -0.05, "rev-vdW-DF2_prefactor_over_the_top_at_300_°C_per_s": "1.9e+13", "log10_rate_constant_per_s": {"rev-vdW-DF2": [3.3, 5.1, 6.3], "r²SCAN+rVV10": [1.2, 3.4, 4.9], "optB88-vdW": [3.4, 5.2, 6.4], "RPBE": [3.2, 5.0, 6.3], "range": [2.2, 1.8, 1.5], "range_without_RPBE": [2.2, 1.8, 1.5]}}, "from_the_gas": {"about": "Of an ideal gas that is trapped at every collision, and then either leaves or takes this step, on 15 sites a nm².", "collisions_per_site_and_s_at_10_Pa": [11000.0, 10000.0, 9200.0], "log10_chance_per_collision": {"rev-vdW-DF2": [-4.5, -4.5, -4.5], "r²SCAN+rVV10": [0.0, -0.1, -0.4], "optB88-vdW": [-5.3, -5.2, -5.1], "RPBE": [-18.2, -15.9, -14.2], "range": [18.2, 15.8, 13.8], "range_without_RPBE": [5.3, 5.1, 4.7]}}}, "in_rev-vdW-DF2": {"apart": {"CHCCHO*": "C to 3 Cu (×2); O to 1 Cu", "CHCCH*": "C to 2 Cu (×3)", "O*": "O to 3 Cu"}, "along_the_path": {"before": {"eV_against_the_top_on_the_structures_mesh": -1.8, "parting_C4–O6_Å": 1.25, "bonded": "C to 3 Cu (×2); O to 1 Cu"}, "top": {"eV_against_the_top_on_the_structures_mesh": 0.0, "parting_C4–O6_Å": 2.07, "bonded": "C to 3 Cu; C to 1 Cu (×2); O to 3 Cu"}, "after": {"eV_against_the_top_on_the_structures_mesh": -0.72, "parting_C4–O6_Å": 3.13, "bonded": "C to 2 Cu (×3); O to 3 Cu"}}, "at_the_top": {"bonds_to_the_slab_Å": {"C1–Cu(s)": [2.06, 2.08, 2.18], "C3–Cu(s)": [2.33], "C4–Cu(s)": [2.04], "O6–Cu(s)": [1.9, 1.92, 2.07]}, "own_bonds_Å": {"C1–H2": 1.1, "C1–C3": 1.36, "C3–C4": 1.29, "C4–H5": 1.08}, "bader_charge_e": -1.26, "bader_charges_e": {"C1": -0.31, "H2": 0.1, "C3": -0.3, "C4": -0.02, "H5": 0.15, "O6": -0.89}, "work_function_eV": {"clean": 5.02, "with_it": 4.62}, "d_band_centre_of_the_bonded_atoms_when_clean_eV": -2.44, "largest_move_of_a_slab_atom_Å": 0.12, "wavenumbers_cm-1": "299i 114 190 209 226 306 336 377 416 438 540 600 794 975 1069 1710 2988 3231", "structure_Å": "C1 0.00 0.00 1.54; H2 0.18 0.75 2.33; C3 -0.18 -1.29 1.92; C4 -0.27 -2.58 2.05; H5 -0.62 -3.34 2.73; O6 1.28 -3.69 1.25; Cu(s) 1.24 -0.66 0.03; Cu(s) -0.15 1.45 0.06; Cu(s) -1.48 -0.68 0.09; Cu(s) -0.24 -2.98 0.05; Cu(s) 2.50 -2.88 0.06; Cu(s) 1.13 -5.21 0.09"}}, "notes": ["No barrier was sought between the gas and its adsorbed state."], "run_times": ["a search for a fragment's poses with the learned potential PET-MAD (70 atoms): 465 s on 16 vCPUs (Intel Xeon).", "a search for a step's saddles with the learned potential PET-MAD (70 atoms): 978 s on 16 vCPUs (Intel Xeon).", "rev-vdW-DF2 search for a saddle and its ends in our DFT code, with the learned potential PET-MAD choosing the steps (70 atoms): 989 s on 16 vCPUs (AMD EPYC).", "rev-vdW-DF2 relaxation of a slab in our DFT code (64 atoms): 33 s on 16 vCPUs (AMD EPYC).", "rev-vdW-DF2 single point on a slab in our DFT code, with a search for lower electronic states, 3 runs (64 to 70 atoms): 61 to 339 s each on 16 vCPUs (AMD EPYC, Intel Xeon).", "r²SCAN+rVV10 single point on a slab in our DFT code, with a search for lower electronic states, 2 runs (64 to 70 atoms): 156 to 238 s each on 16 vCPUs (AMD EPYC).", "optB88-vdW single point on a slab in our DFT code, with a search for lower electronic states, 2 runs (64 to 70 atoms): 51 to 113 s each on 16 vCPUs (AMD EPYC).", "RPBE single point on a slab in our DFT code, with a search for lower electronic states, 2 runs (64 to 70 atoms): 42 to 48 s each on 16 vCPUs (AMD EPYC, Intel Xeon).", "searches for saddles and their ends with a learned potential, and not DFT (70 atoms): 19 s on one shared H100.", "rev-vdW-DF2 force constants of an adsorbate by finite differences in our DFT code (70 atoms): 525 s on 16 vCPUs (AMD EPYC)."]}